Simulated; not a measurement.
{"material": "Ru₂Si on AlGaAs₂(110)", "family": "semiconductors under one contact", "design": {"semiconductor": "AlGaAs2", "face": "(110)", "contact": "Ru2Si"}, "name": "Ru₂Si on AlGaAs₂(110)", "semiconductor": "AlGaAs2", "semiconductor_face": "(110)", "contact": "Ru2Si", "contact_structure": "Co₂Si type", "contact_space_group": "Pnma", "spin": "none, so any magnetic order is left out", "terminating_element": null, "segregated_element": null, "method": "Periodic cells of alternating semiconductor and contact, each with two interfaces and its own orientation of the contact, which takes the strain. The learned potential PET-MAD chose each cell's endings and arrangement. Our DFT code then relaxed all but the semiconductor's middle in r²SCAN (PAW, 480 eV). A barrier joins r²SCAN's Fermi level to the bulk's HSE06 band edges through the electrostatic potential in that middle, with spin–orbit coupling in the valence edge. It and the interface energy are means of the cell's two interfaces. The interface energy is against the bulk semiconductor and the strained contact, whose strain energy is the learned potential's, at the chemical potentials given, which are in the middle of any range that is left free, and against the pure element for any added atoms. That with no reservoir has each cell at the potentials that favour it least, of those that the two crystals allow with the difference between the two mixed elements held as given. A relaxation has settled once its forces are under 0.12 eV/Å and the next step promises under 0.03 eV, or once they are under 0.35 eV/Å and two steps have gained under 0.03 eV.", "check_against_measurements": {"summary": "The calculated electron barriers were compared with 84 published values, for cleanly laid metals and a few silicides on 16 semiconductors, and their difference between two semiconductors under one contact was 0.42 eV off (root mean square), or 0.38 eV without two partly finished cases. Diamond, SiC, GaN and ZnO were then set aside, as their barriers had been 0.6 to 1.2 eV off in separate checks of changing the contact, and on the other eleven it was 0.30 eV off, against 0.58 eV for predicting none, with barriers that were 0.16 eV too low on average, and nearly 0.4 eV on ZnS, ZnTe and CdTe. The difference between two contacts on one III–V crystal was worse than predicting none, and so was that between two nitrides or other such compounds on Si or Ge. On Ge, counting a later comparison, six of the seven contacts that were calculated under 0.35 eV measure 0.49 to 0.60. The ordered alloys, InAs, GaSb, AlSb, AlP, BP, BAs, BeTe, CdSe, the polar faces of CdS, compound contacts on any of these but Si and Ge, hole barriers, interface energies and the effect of changing the face are unchecked.", "properties": {"electron barrier": {"bar": "missed, with an error in a change of 0.42 eV, against a bar of 0.40 and 1.50 for predicting no change, once two partly finished cases are counted", "least_change_taken_as_resolved": "0.45 eV"}}, "failed": {"a barrier's change between two contacts on one III–V crystal": "an error in a change of 0.22 eV, against a bar of 0.40 and 0.17 for predicting no change", "a barrier's change between two nitrides or other such compounds on Si or Ge": "an error in a change of 0.36 eV, against a bar of 0.40 and 0.26 for predicting no change"}}, "notes": ["with one cell, the barrier is that of the arrangement found, and another search could give a different one", "arsenic's chemical potential is against its layers as r²SCAN relaxed them, which lie much further apart than in grey arsenic", "every interface is clean and at 0 K; the search lets the outer 3 to 4 Å of each crystal mix, which for a reactive metal can take up most or all of the contact, as that may be only 11 Å thick", "the search is short and can miss the lowest arrangement, and the barriers have no image lowering or band bending", "the k-mesh is shifted to leave out the zone's centre, so states at a band's very edge aren't sampled; a negative barrier means that the Fermi level lies in the band, and its size is rough", "VASP supplied the band edges' small steps from the k-mesh to the true extrema, and the spin–orbit shift", "the two mixed elements' chemical potentials differ as the energies of formation of AlAs and GaAs do, or as nearly as the contact allows", "AlGaAs₂ is an ordered crystal, which stands for the alloy with equal parts", "a parent compound's calculated gap is 0.2 to 0.4 eV too narrow, so this crystal's is probably narrower than the real alloy's"], "electron_barrier_eV": 0.59, "hole_barrier_eV": 1.15, "hse06_band_gap_eV": 1.74, "interface_energy_J_per_m2": 0.53, "interface_energy_with_no_reservoir_J_per_m2": 0.74, "values_are": "means over the cells", "cells_without_a_result": 0, "barrier_standard_error_eV": 0.14, "barrier_standard_error_is": "from the 0.14 eV by which such a contact's cells usually scatter", "chemical_potentials_against_the_elements_eV": {"Al": -0.79, "Ga": -0.45, "As": -0.45, "Ru": -0.3, "Si": -0.6}, "cells": [{"contact_face": "(010)", "contact_strains_percent": [-6.1, -6.6], "area_angstrom2": 68.3, "formula": "Al22As45Ga25Ru61Si32", "electron_barrier_eV": 0.59, "hole_barrier_eV": 1.15, "interface_energy_J_per_m2": 0.53, "rough_electron_barriers_at_the_semiconductors_upper_and_lower_faces_from_the_field_in_its_middle_eV": [0.53, 0.65], "k_mesh": [4, 4, 1], "largest_force_eV_per_angstrom": 0.093, "relaxation_settled": true, "thickest_mixed_layer_angstrom": 0.0, "contact_atoms": 93, "contact_atoms_over_3.6_angstrom_from_the_semiconductors": 66, "structure_from_the_learned_potential": {"lattice_angstrom": [[4.015, 5.667, 0.0], [-8.029, 5.667, 0.0], [-2.11, 5.559, 48.183]], "species": ["Ru", "Ru", "Ru", "Ru", "Ru", "Ru", "Ru", "Si", "Si", "Si", "Ru", "Si", "Si", "Si", "Ru", "Si", "Si", "Ru", "Ru", "Ru", "Ru", "Ru", "Ru", "Ga", "Ga", "Ga", "As", "As", "As", "Ga", "Al", "As", "As", "Al", "Al", "As", "As", "As", "As", "Ga", "Ga", "Ga", "Al", "Al", "Al", "As", "As", "As", "Ga", "As", "Ga", "As", "Ga", "As", "Al", "Al", "Al", "As", "As", "As", "Ga", "As", "Ga", "As", "Ga", "As", "Al", "Al", "Al", "As", "As", "As", "Ga", "As", "Ga", "As", "Ga", "As", "Al", "Al", "Al", "As", "As", "As", "Ga", "As", "Ga", "As", "Ga", "As", "As", "As", "As", "Al", "Al", "Al", "Ga", "Ga", "Ga", "As", "As", "As", "Al", "As", "As", "As", "Al", "Al", "Ga", "As", "Ga", "As", "As", "Al", "Ru", "Ru", "Ga", "Ru", "Ru", "Ru", "Ru", "Si", "Ru", "Si", "Si", "Si", "Si", "Si", "Ru", "Si", "Ru", "Ru", "Ru", "Ru", "Ru", "Si", "Ru", "Si", "Si", "Ru", "Ru", "Si", "Si", "Ru", "Ru", "Ru", "Ru", "Ru", "Ru", "Si", "Si", "Si", "Si", "Ru", "Ru", "Ru", "Ru", "Ru", "Ru", "Ru", "Ru", "Si", "Si", "Ru", "Ru", "Si", "Si", "Ru", "Ru", "Ru", "Ru", "Ru", "Ru", "Si", "Si", "Si", "Si", "Ru", "Ru", "Ru", "Ru", "Ru", "Ru", "Ru", "Ru"], "cartesian_positions_angstrom": [[-3.827, 6.138, -18.823], [-0.805, 6.34, -18.965], [-4.707, 8.987, -18.925], [0.342, 2.905, -18.908], [-3.948, 3.295, -18.481], [1.834, 7.178, -18.526], [-2.127, 10.078, -18.584], [-2.423, 7.829, -18.11], [-1.83, 4.312, -18.302], [1.518, 4.892, -18.674], [-0.072, 0.238, -18.248], [-5.905, 7.012, -18.045], [-4.174, 4.937, -16.788], [-0.068, 7.039, -16.787], [-0.102, 4.679, -16.718], [-0.333, 2.134, -16.66], [-3.836, 9.669, -16.634], [1.939, 3.088, -16.435], [-1.549, 8.818, -16.073], [-2.548, 3.043, -16.111], [2.431, 5.855, -15.939], [-6.559, 5.998, -15.866], [-3.926, 7.066, -15.796], [-1.995, 5.317, -15.286], [-4.783, 4.879, -14.347], [0.624, 4.976, -14.384], [-5.736, 7.666, -14.319], [-2.113, 7.462, -14.176], [1.575, 7.356, -14.138], [-4.108, 10.982, -14.099], [-1.979, 2.862, -12.076], [-4.051, 4.254, -12.076], [0.062, 4.224, -12.115], [-2.013, 8.47, -11.944], [-5.989, 8.478, -11.982], [-4.005, 9.909, -11.942], [2.008, 7.132, -10.056], [-2.01, 7.023, -10.013], [-6.015, 7.062, -10.016], [0.04, 5.674, -10.079], [-4.033, 5.639, -10.041], [-4.035, 11.377, -9.98], [-2.008, 8.482, -8.021], [-2.003, 2.843, -8.015], [-6.02, 8.505, -8.012], [0.01, 4.25, -8.064], [-4.022, 4.226, -8.036], [-4.012, 9.905, -8.029], [-4.015, 5.667, -6.022], [-2.007, 7.089, -6.022], [4.015, 5.667, -6.022], [-6.022, 7.089, -6.022], [0.0, 5.667, -6.022], [-2.007, 1.422, -6.022], [-2.007, 8.5, -4.015], [2.007, 2.833, -4.015], [-2.007, 2.833, -4.015], [-4.015, 4.245, -4.015], [-4.015, 9.911, -4.015], [0.0, 4.245, -4.015], [-4.015, 5.667, -2.007], [-2.007, 7.089, -2.007], [4.015, 5.667, -2.007], [-6.022, 7.089, -2.007], [0.0, 5.667, -2.007], [-2.007, 1.422, -2.007], [-2.007, 8.5, 0.0], [-6.022, 8.5, 0.0], [-2.007, 2.833, 0.0], [-4.015, 4.245, 0.0], [-4.015, 9.911, 0.0], [0.0, 4.245, 0.0], [-4.015, 5.667, 2.007], [-2.007, 7.089, 2.007], [4.015, 5.667, 2.007], [-6.022, 7.089, 2.007], [0.0, 5.667, 2.007], [-2.007, 1.422, 2.007], [-2.007, 8.5, 4.015], [-6.022, 8.5, 4.015], [-2.007, 2.833, 4.015], [-4.015, 4.245, 4.015], [-4.015, 9.911, 4.015], [0.0, 4.245, 4.015], [-4.015, 5.667, 6.022], [-2.007, 7.089, 6.022], [4.015, 5.667, 6.022], [-6.022, 7.089, 6.022], [0.0, 5.667, 6.022], [-2.007, 1.422, 6.022], [-0.009, 4.234, 8.024], [-4.012, 9.894, 8.042], [-4.023, 4.262, 8.055], [-2.021, 2.846, 7.992], [-6.03, 8.494, 8.033], [-2.001, 8.495, 8.033], [0.0, 5.643, 10.022], [-4.023, 11.313, 10.041], [-4.022, 5.706, 10.052], [2.005, 7.045, 9.946], [-1.997, 7.094, 10.075], [-6.046, 7.09, 10.075], [-2.032, 2.843, 11.859], [-0.026, 4.23, 12.051], [-4.002, 4.273, 12.058], [-4.05, 9.932, 12.104], [-2.021, 8.553, 12.044], [-6.031, 8.494, 12.084], [-0.083, 5.808, 13.941], [1.897, 7.174, 13.885], [-4.201, 11.241, 14.195], [-2.178, 7.455, 14.275], [-5.82, 7.364, 14.321], [-3.37, 4.862, 14.365], [-3.987, 6.856, 15.797], [-2.428, 2.975, 15.825], [-0.019, 3.918, 15.725], [-6.574, 5.803, 16.018], [-1.566, 5.784, 16.071], [1.821, 5.742, 16.23], [-1.801, 8.567, 16.373], [-4.025, 9.689, 16.46], [-6.026, 8.491, 16.466], [-4.152, 4.63, 16.7], [-0.377, 1.68, 16.678], [0.071, 7.243, 16.896], [-1.755, 4.001, 17.926], [-5.632, 6.914, 18.207], [-4.163, 11.345, 18.374], [1.866, 4.526, 18.423], [-2.181, 1.745, 18.41], [-5.762, 4.579, 18.438], [-0.272, 5.694, 18.748], [-3.207, 5.752, 18.592], [-3.949, 8.574, 18.573], [-1.755, 7.638, 18.63], [0.346, 2.777, 18.748], [-4.018, 10.062, 20.595], [0.064, 7.287, 20.748], [-4.101, 7.109, 20.809], [-0.231, 4.119, 21.047], [-4.358, 4.852, 20.697], [-0.393, 1.819, 20.732], [-5.936, 8.813, 20.773], [-1.865, 6.042, 20.961], [-2.013, 8.856, 20.736], [1.915, 5.88, 20.598], [-6.479, 6.182, 20.423], [-2.556, 3.468, 20.29], [-1.907, 7.569, 22.828], [2.1, 4.709, 22.697], [-5.64, 7.218, 22.805], [-1.602, 4.569, 22.987], [-5.86, 4.947, 22.84], [-1.748, 2.258, 22.695], [-3.963, 8.842, 22.931], [0.196, 6.07, 22.933], [-3.506, 5.908, 23.212], [0.674, 3.014, 23.275], [0.003, 8.906, 22.675], [-4.04, 11.69, 22.633], [-3.696, 10.223, 24.921], [0.417, 7.404, 24.921], [-4.01, 7.406, 25.392], [0.075, 4.682, 25.458], [-4.533, 5.155, 25.328], [-0.496, 2.408, 25.272], [-5.702, 9.22, 25.352], [-1.667, 6.376, 25.119], [-1.81, 8.95, 24.796], [2.345, 6.116, 24.724], [-6.665, 6.626, 25.084], [-2.543, 3.849, 25.062], [-2.391, 7.649, 27.121], [1.469, 4.823, 27.401], [-5.474, 6.879, 27.36], [-1.381, 4.098, 27.397], [-6.086, 4.656, 27.164], [-2.037, 1.874, 27.053], [-4.311, 8.893, 27.693], [-0.485, 6.251, 27.796], [-3.328, 5.439, 27.443], [0.658, 2.612, 27.38], [-0.26, 8.638, 26.893], [-4.398, 11.342, 27.013]]}, "structure_relaxed_in_r2scan": {"lattice_angstrom": [[4.015, 5.667, 0.0], [-8.029, 5.667, 0.0], [-2.168, 5.502, 48.271]], "species": ["Ru", "Ru", "Ru", "Ru", "Ru", "Ru", "Ru", "Si", "Si", "Si", "Ru", "Si", "Si", "Si", "Ru", "Si", "Si", "Ru", "Ru", "Ru", "Ru", "Ru", "Ru", "Ga", "Ga", "Ga", "As", "As", "As", "Ga", "Al", "As", "As", "Al", "Al", "As", "As", "As", "As", "Ga", "Ga", "Ga", "Al", "Al", "Al", "As", "As", "As", "Ga", "As", "Ga", "As", "Ga", "As", "Al", "Al", "Al", "As", "As", "As", "Ga", "As", "Ga", "As", "Ga", "As", "Al", "Al", "Al", "As", "As", "As", "Ga", "As", "Ga", "As", "Ga", "As", "Al", "Al", "Al", "As", "As", "As", "Ga", "As", "Ga", "As", "Ga", "As", "As", "As", "As", "Al", "Al", "Al", "Ga", "Ga", "Ga", "As", "As", "As", "Al", "As", "As", "As", "Al", "Al", "Ga", "As", "Ga", "As", "As", "Al", "Ru", "Ru", "Ga", "Ru", "Ru", "Ru", "Ru", "Si", "Ru", "Si", "Si", "Si", "Si", "Si", "Ru", "Si", "Ru", "Ru", "Ru", "Ru", "Ru", "Si", "Ru", "Si", "Si", "Ru", "Ru", "Si", "Si", "Ru", "Ru", "Ru", "Ru", "Ru", "Ru", "Si", "Si", "Si", "Si", "Ru", "Ru", "Ru", "Ru", "Ru", "Ru", "Ru", "Ru", "Si", "Si", "Ru", "Ru", "Si", "Si", "Ru", "Ru", "Ru", "Ru", "Ru", "Ru", "Si", "Si", "Si", "Si", "Ru", "Ru", "Ru", "Ru", "Ru", "Ru", "Ru", "Ru"], "cartesian_positions_angstrom": [[-3.775, 6.114, -18.814], [-0.757, 6.217, -18.971], [-4.7, 8.997, -18.961], [0.331, 3.04, -18.92], [-3.984, 3.255, -18.468], [1.855, 7.204, -18.571], [-2.13, 10.09, -18.636], [-2.365, 7.828, -18.242], [-1.867, 4.266, -18.18], [1.626, 4.918, -18.392], [-0.042, 0.289, -18.331], [-5.881, 7.029, -18.062], [-4.245, 4.958, -16.824], [-0.064, 7.01, -16.794], [-0.116, 4.658, -16.64], [-0.339, 2.134, -16.699], [-3.858, 9.694, -16.696], [1.961, 3.061, -16.462], [-1.59, 8.795, -16.114], [-2.598, 3.014, -16.117], [2.429, 5.88, -15.968], [-6.569, 5.981, -15.917], [-3.94, 7.037, -15.767], [-2.02, 5.236, -15.183], [-4.778, 4.868, -14.39], [0.582, 5.065, -14.324], [-5.766, 7.665, -14.317], [-2.118, 7.456, -14.193], [1.599, 7.354, -14.096], [-4.105, 11.108, -14.094], [-1.971, 2.864, -12.052], [-4.052, 4.245, -12.084], [0.056, 4.229, -12.06], [-2.027, 8.481, -11.963], [-6.0, 8.484, -11.984], [-4.021, 9.929, -11.966], [2.002, 7.133, -10.032], [-2.018, 7.033, -10.015], [-6.014, 7.065, -10.01], [0.032, 5.673, -10.066], [-4.037, 5.64, -10.056], [-4.037, 11.377, -9.993], [-2.01, 8.487, -8.034], [-2.006, 2.848, -8.018], [-6.023, 8.508, -8.023], [0.005, 4.259, -8.041], [-4.023, 4.239, -8.034], [-4.013, 9.914, -8.024], [-4.015, 5.667, -6.022], [-2.007, 7.089, -6.022], [4.015, 5.667, -6.022], [-6.022, 7.089, -6.022], [0.0, 5.667, -6.022], [-2.007, 1.422, -6.022], [-2.007, 8.5, -4.015], [2.007, 2.833, -4.015], [-2.007, 2.833, -4.015], [-4.015, 4.245, -4.015], [-4.015, 9.911, -4.015], [0.0, 4.245, -4.015], [-4.015, 5.667, -2.007], [-2.007, 7.089, -2.007], [4.015, 5.667, -2.007], [-6.022, 7.089, -2.007], [0.0, 5.667, -2.007], [-2.007, 1.422, -2.007], [-2.007, 8.5, 0.0], [-6.022, 8.5, 0.0], [-2.007, 2.833, 0.0], [-4.015, 4.245, 0.0], [-4.015, 9.911, 0.0], [0.0, 4.245, 0.0], [-4.015, 5.667, 2.007], [-2.007, 7.089, 2.007], [4.015, 5.667, 2.007], [-6.022, 7.089, 2.007], [0.0, 5.667, 2.007], [-2.007, 1.422, 2.007], [-2.007, 8.5, 4.015], [-6.022, 8.5, 4.015], [-2.007, 2.833, 4.015], [-4.015, 4.245, 4.015], [-4.015, 9.911, 4.015], [0.0, 4.245, 4.015], [-4.015, 5.667, 6.022], [-2.007, 7.089, 6.022], [4.015, 5.667, 6.022], [-6.022, 7.089, 6.022], [0.0, 5.667, 6.022], [-2.007, 1.422, 6.022], [-0.003, 4.237, 8.009], [-4.01, 9.896, 8.024], [-4.017, 4.267, 8.044], [-2.016, 2.846, 7.992], [-6.026, 8.489, 8.043], [-1.997, 8.498, 8.032], [0.001, 5.642, 10.009], [-4.01, 11.31, 10.022], [-4.014, 5.708, 10.042], [2.013, 7.036, 9.929], [-1.989, 7.093, 10.052], [-6.036, 7.091, 10.075], [-2.01, 2.832, 11.84], [-0.018, 4.232, 12.012], [-3.981, 4.268, 12.029], [-4.032, 9.922, 12.056], [-1.994, 8.547, 12.032], [-6.031, 8.5, 12.091], [-0.104, 5.814, 13.919], [1.869, 7.191, 13.872], [-4.125, 11.222, 14.146], [-2.208, 7.522, 14.279], [-5.879, 7.408, 14.327], [-3.389, 4.86, 14.339], [-4.015, 6.856, 15.753], [-2.489, 2.985, 15.803], [0.001, 3.958, 15.702], [-6.612, 5.825, 16.046], [-1.585, 5.779, 15.98], [2.06, 5.74, 16.001], [-1.846, 8.58, 16.396], [-4.055, 9.728, 16.52], [-6.054, 8.511, 16.505], [-4.2, 4.671, 16.691], [-0.339, 1.753, 16.716], [0.046, 7.161, 16.816], [-1.77, 3.998, 17.876], [-5.689, 6.944, 18.236], [-4.144, 11.389, 18.453], [1.88, 4.535, 18.483], [-2.192, 1.67, 18.284], [-5.786, 4.594, 18.448], [-0.288, 5.734, 18.766], [-3.196, 5.753, 18.574], [-3.978, 8.582, 18.587], [-1.77, 7.662, 18.66], [0.238, 2.873, 18.784], [-4.036, 10.105, 20.634], [0.034, 7.365, 20.676], [-4.093, 7.063, 20.818], [-0.151, 4.184, 21.196], [-4.239, 4.745, 20.57], [-0.236, 1.863, 20.84], [-5.92, 8.821, 20.772], [-1.851, 6.027, 20.97], [-2.034, 8.887, 20.75], [1.952, 6.001, 20.599], [-6.392, 6.152, 20.481], [-2.316, 3.334, 20.216], [-1.893, 7.616, 22.781], [2.097, 4.759, 22.631], [-5.615, 7.123, 22.836], [-1.552, 4.642, 23.111], [-5.872, 4.879, 22.923], [-1.664, 2.336, 22.784], [-4.028, 8.825, 22.953], [0.228, 6.198, 22.916], [-3.494, 5.934, 23.249], [0.823, 3.006, 23.36], [0.084, 8.984, 22.576], [-4.005, 11.677, 22.666], [-3.686, 10.167, 24.994], [0.48, 7.373, 24.968], [-4.017, 7.433, 25.448], [0.057, 4.686, 25.54], [-4.595, 5.204, 25.324], [-0.543, 2.43, 25.28], [-5.72, 9.22, 25.505], [-1.645, 6.4, 25.174], [-1.774, 8.906, 24.793], [2.394, 6.075, 24.709], [-6.717, 6.617, 25.175], [-2.608, 3.879, 25.13], [-2.531, 7.625, 27.258], [1.39, 4.804, 27.526], [-5.485, 6.802, 27.426], [-1.424, 4.057, 27.437], [-6.168, 4.595, 27.122], [-2.095, 1.837, 27.075], [-4.449, 8.909, 27.822], [-0.568, 6.275, 27.886], [-3.394, 5.389, 27.469], [0.642, 2.567, 27.428], [-0.369, 8.572, 26.876], [-4.476, 11.331, 27.023]]}}], "notes_on_the_results": {"notes": ["the search could add or remove atoms at the chemical potentials given, as if from a reservoir, and the interface energy includes what that gained; had the two crystals been their only source, with pure elements left over or the alloy's proportions shifted, the same cells would give 0.74 J/m², or less if those elements reacted in turn"]}, "run_times": ["structure search with the learned potential PET-MAD (185 atoms): 511 s on 16 vCPUs (Intel Xeon).", "r²SCAN relaxation in our DFT code (185 atoms): 404 s on 16 vCPUs (Intel Xeon).", "r²SCAN single point in our DFT code (185 atoms): 577 s on 60 vCPUs (AMD EPYC)."]}